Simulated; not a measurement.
{"formula": "Cd2SnSiAs4", "space_group": "I-42m", "property": "optical response and colour of a metal", "method": {"name": "r²SCAN+rVV10", "program": "dft", "known_error": "In our tests on 21 metals, its reflectance near 633 nm missed the measured one by 4 percentage points in the median, but by 19 to 28 in copper, TiN and AuAl₂, and in an earlier test by 38 in VN."}, "notes": ["The spectrum is that of independent particles, without local fields or spin–orbit coupling. The free electrons' damping isn't calculated, but taken as 0.1 eV. The transitions between bands are smeared by 0.1 eV, and their lifetimes, which would smooth peaks and dips, are left out.", "A reflectance is a flat surface's at normal incidence, and the colour is that of its mirror reflection in daylight. They and ε are means over polarisations. The film is free-standing and has that mean ε, and the sunlight is AM1.5G. The sphere is far smaller than the wavelength, and a value for a range is a mean over photon energy."], "caution": "Some of these results are doubtful; see the notes after them.", "values": {"unscreened_plasma_energy_of_free_electrons_eV": null, "polarisation_of_plasmon_and_onset": "none, as they are those of the mean ε", "lowest_plasmon_eV": null, "interband_onset_eV": null, "reflectance_percent": {"450 nm": 37, "550 nm": 34, "633 nm": 33, "650 nm": 33}, "permittivity_at_633_nm": {"ε1": 12, "ε2": 5.0}, "interband_ε2": {"0.5 eV": 3.6, "0.75 eV": 4.6, "1 eV": 6.3, "1.25 eV": 4.5, "1.5 eV": 4.2, "2 eV": 4.9, "3 eV": 8.9, "5 eV": 11}, "colour_CIELAB": {"L*": 65, "a*": -1, "b*": -4, "C*": 4}, "sunlight_absorbed_by_an_opaque_piece_percent": 65, "daylight_through_a_10_nm_film_percent": 48, "width_of_hyperbolic_range_eV": 0.0, "absorption_of_a_small_sphere_in_water_um2_per_um3": {"400 to 700 nm": 5.4, "700 to 1350 nm": 2.6}, "mean_interband_ε2_from_800_to_2500_nm": 4.8}, "structure": {"cell": {"a": 5.803, "c": 12.229}, "sites": [["Cd", "4d", 0, 0.5, 0.25], ["Sn", "2a", 0, 0, 0], ["Si", "2b", 0, 0, 0.5], ["As", "8i", 0.2289, 0.2289, 0.3814]], "relaxed_in": "r²SCAN+rVV10", "starting_structure": "a calculated one from the Alexandria database"}, "ground_state": {"method": "r²SCAN+rVV10", "program": "dft", "energy_above_hull_meV_per_atom": 48, "magnetic_order": "none"}, "notes_on_the_results": {"notes": ["In this method it is a semimetal, whose few free carriers depend on how the Fermi level is smeared. Their plasma energy comes out about 0.4 eV (0.4 across c and 0.3 along c), which is too rough to count as a value, and the plasmon gets none either.", "Up to 8 eV, the mean ε₂ of the transitions between bands has local peaks of 6.3 at 1.0 eV and 18 at 3.6 eV. It is already over 1 at 0.3 eV, the lowest energy that is looked at, so no onset is given.", "At 633 nm, depending on the polarisation, it reflects 32% across c and 34% along c, a contrast of 2 points.", "The absorption of a small sphere of it in water has no strong, clear peak between 0.5 and 5 eV, but rises to 47 μm² per μm³ by 5 eV. The sphere's plasmon needs ε₁ near −3.5 and a small ε₂.", "From 4.26 eV to 4.73 eV, ε₁ is negative for one polarisation and positive for another. But to count as hyperbolic it has to be larger in size than ε₂ in both, and no such range is 0.05 eV wide. Within that stretch it comes nearest at 4.29 eV, where ε is 0.45 + 14i across c and −0.70 + 20i along c.", "The remaining notes are on the crystal's structure and ground state.", "Another structure of this formula, one from OQMD in space group I-4, lies 46 meV per atom below the crystal.", "The ground state's bands, in r²SCAN+rVV10, touch or overlap only slightly, and that functional can close a real gap."]}, "run_times": {"this_property": ["r²SCAN+rVV10 single point with independent-particle optics (8 atoms, 288 k-points, 58 empty bands): 17 min on 4 vCPUs (AMD EPYC)."]}}